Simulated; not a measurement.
{"formula": "Y2Zr3Ir2", "space_group": "C2/m", "property": "relaxed structure and formation energy", "method": {"name": "r²SCAN", "program": "dft", "known_error": "On alloys and other crystals with few anions or none in our tests, it missed measured formation enthalpies by 0.05 eV per atom and volumes by 1.5% on average. Its competing phases and elements may have used any of our builds. Put on one zero, their energies agreed within 0.13 meV per atom in nine of ten, but about one magnetic run in fifty ended in another state."}, "notes": ["A learned potential took the relaxation's first steps, and DFT finished it. No distortion of lower symmetry was looked for, except any that an order of spins or orbitals brings, so the crystal may be unstable against one.", "The values with spin–orbit coupling rest on a further run, with no atom moved. All the others leave it out.", "The hull is built from a list of measured and predicted phases of these elements, in the same method. Most of those were relaxed by a learned potential and then loosely by DFT, which in a few left the potential's cell as it was.", "In our tests the cohesive energies of 22 transition metals missed by 0.4 eV per atom on average, and a compound carries its elements' errors in proportion.", "The states at the Fermi level are averaged over about 0.1 eV.", "A label such as Zr1 counts that element's sites, in the structure's order.", "The formation energy is relative to hcp Y (ferromagnetic in r²SCAN, unlike the real metal; the moments lower that metal by about 40 meV per Y atom), ω-Zr (lower in r²SCAN than its usual form) and fcc Ir.", "Our list of phases has no other structure of this formula, so none was compared."], "structure": {"cell": {"a": 11.742, "b": 3.71, "c": 8.268, "beta": 116.37}, "sites": [["Y", "4i", 0.3521, 0, 0.1996], ["Zr", "2a", 0, 0, 0], ["Zr", "4i", 0.1218, 0, 0.4406], ["Ir", "4i", 0.3405, 0, 0.7631]], "relaxed_in": "r²SCAN", "before_relaxation": {"source": "a calculated one from the Alexandria database", "space_group": "C2/m", "cell": {"a": 11.686, "b": 3.69, "c": 8.332, "beta": 115.59}, "sites": [["Y", "4i", 0.3525, 0, 0.1983], ["Zr", "2a", 0, 0, 0], ["Zr", "4i", 0.1209, 0, 0.4424], ["Ir", "4i", 0.3406, 0, 0.7639]]}}, "values": {"formation_energy_eV_per_atom": -0.626, "energy_above_hull_meV_per_atom": 85, "cohesive_energy_eV_per_atom": 6.28, "band_gap_eV": 0.0, "states_at_fermi_level_per_eV_per_atom": 0.97, "unenhanced_sommerfeld_coefficient_mJ_per_K2_per_mol_of_atoms": 2.29, "density_g_per_cm3": 8.6, "volume_Å3_per_atom": 23.05, "magnetic_order": "none", "formation_energy_with_spin_orbit_eV_per_atom": -0.624, "band_gap_with_spin_orbit_eV": 0.0, "states_at_fermi_level_with_spin_orbit_per_eV_per_atom": 0.95, "dimensions_of_bonding": 3, "is_polar": false, "nearest_neighbours_Å": {"Zr–Ir": 2.67, "Y–Ir": 3.04}, "neighbours": {"Y": "4 Ir (2 at 3.04, 1 at 3.48 and 1 at 3.55 Å), 7 Zr at 3.40 to 3.71 Å and 4 Y (2 at 3.61 and 2 at 3.71 Å)", "Zr1": "4 Ir at 2.74 Å, 2 Zr at 3.27 Å and 6 Y (4 at 3.42 and 2 at 3.71 Å)", "Zr2": "3 Ir (2 at 2.67 and 1 at 2.76 Å), 6 Zr at 3.27 to 3.71 Å and 4 Y (2 at 3.40 and 2 at 3.44 Å)", "Ir": "5 Zr (2 at 2.67, 2 at 2.74 and 1 at 2.76 Å) and 4 Y (2 at 3.04, 1 at 3.48 and 1 at 3.55 Å)"}, "shortest_distances_of_other_pairs_Å": {"Ir–Ir": 3.71}, "lowest_mixture_of_other_formulas": [{"formula": "YZrIr", "space_group": "Pnma", "share_of_atoms": 0.857, "formation_energy_eV_per_atom": -0.828, "structure_is_by_analogy": true}, {"formula": "Zr", "share_of_atoms": 0.143}], "energy_above_that_mixture_meV_per_atom": 85}, "notes_on_the_results": {"notes": ["No lower state came from starting with parallel or opposed spins. The first, coarse run had moments, which died in the relaxation."]}, "run_times": {"relaxation_and_ground_state": ["The learned potential PET-MAD, first guess at the structure, which DFT may not use (7 atoms): 17 s on 4 vCPUs (AMD EPYC).", "r²SCAN single point, 15 runs (7 atoms): from 13 s (240 k-points, light settings) to 71 s (240 k-points, spin-polarised, light settings) on 4 vCPUs, summing to 8.0 min.", "r²SCAN single point, 5 runs: from 7 s (7 atoms, 648 k-points) to 39 s (14 atoms, 120 k-points, spin-polarised, light settings) on 16 vCPUs, summing to 1.7 min.", "r²SCAN relaxation, 2 runs (7 atoms, 240 k-points, spin-polarised, 8 steps): 25 to 35 s each on 16 vCPUs (AMD EPYC).", "r²SCAN single point with band energies (7 atoms, 288 k-points, bands at 420 k-points): 13 s on 16 vCPUs (AMD EPYC).", "r²SCAN single point with density of states (7 atoms, 108 k-points, 864-point k-mesh for the density of states): 9 s on 16 vCPUs (AMD EPYC).", "r²SCAN+SOC single point with density of states (7 atoms, 108 k-points, 864-point k-mesh for the density of states): 34 s on 16 vCPUs (AMD EPYC).", "Together these used 91 vCPU-minutes."]}}